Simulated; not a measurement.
{"series": "The Nb adatom on Al3Nb (D022)", "what_changes": "the face", "about": "These values are gathered from the members' own records, and the series may have further members that aren't given here. A pair of members is compared in the methods that have both. The methods disagree on it if two put it in opposite orders, each by more than any stated margin, and it's otherwise too close to tell if one is within that margin. Signs are counted likewise. A percentage is null where the mean size is within the margin. Agreement between methods doesn't show that they're right.", "quantities": [{"quantity": "its migration barrier in the easiest direction, in eV", "methods_and_checks": ["Plane-wave DFT, on the structures of each member's meta-GGA, which began from a learned potential's search. PBEsol and RPBE are single points. A migration barrier is the highest saddle of the lowest route found on which the defect advances without end, over the lowest form that has the same atoms, which needn't lie on that route. The faces are bare and relaxed, and are ideal cuts unless a note says otherwise. A plane's energy here is the mean of an ideal cut's two sides, so a single face of another plane can be lower. This method missed its lab check. The main method differed from 11 measured barriers of a metal's own adatom, on faces of Al, Cu, Ir, Rh and W, by 22% on average (9 too high), and gave no value for 1 more. Our limit for passing is 20%. Vacancies, formation energies and compounds' faces are unchecked."], "members": [{"member": "(001)", "note": "Its cell has 80 sites. In r²SCAN the Nb adatom on (001) rests at 0 K as Nb on Al's site and Al adatom, which is 1.50 eV lower, and its barrier counts from there. The search found other magnetic states, lower by up to 0.10 eV in r²SCAN. Their energies are used, but their structures weren't relaxed again. r²SCAN tends to overstate metals' magnetism. In r²SCAN the Al adatom on (001) forms for under 0.15 eV, so in equilibrium this face wouldn't stay as it was cut. In r²SCAN the Al vacancy on (001) forms for under 0.15 eV, so in equilibrium this face wouldn't stay as it was cut.", "r²SCAN": 2.23, "PBEsol": 2.23, "RPBE": 2.01}, {"member": "(101)"}, {"member": "(103)"}, {"member": "(110)", "note": "Its cell has 64 sites. In r²SCAN the Nb adatom on (110) rests at 0 K as Nb on Al's site and Al adatom, which is 0.44 eV lower, and its barrier counts from there. From the route's own lowest form its barrier is 0.48 eV in r²SCAN. Some of its structures, but not all, have moments on the slab's held underside, and their magnetism lowers them by up to 0.18 eV in r²SCAN. So that much of its energies' differences may not be the defect's own. The search found other magnetic states, lower by up to 0.18 eV in r²SCAN. Their energies are used, but their structures weren't relaxed again. r²SCAN tends to overstate metals' magnetism.", "r²SCAN": 0.92, "PBEsol": 1.14, "RPBE": 1.02}, {"member": "(112)", "note": "Its cell has 80 sites. In r²SCAN the Nb adatom on (112) rests at 0 K as Nb on Al's site and Al adatom, which is 0.82 eV lower, and its barrier counts from there. From the route's own lowest form its barrier is 0.54 eV in r²SCAN. The search found other magnetic states, lower by up to 0.24 eV in r²SCAN and 0.09 eV in RPBE. Their energies are used, but their structures weren't relaxed again. r²SCAN tends to overstate metals' magnetism.", "r²SCAN": 1.36, "PBEsol": 1.59, "RPBE": 1.37}]}, {"quantity": "its activation energy in the easiest direction, with its effective formation from the bulk at the exact composition, in eV", "methods_and_checks": ["Plane-wave DFT, on the structures of each member's meta-GGA, which began from a learned potential's search. PBEsol and RPBE are single points. A migration barrier is the highest saddle of the lowest route found on which the defect advances without end, over the lowest form that has the same atoms, which needn't lie on that route. The faces are bare and relaxed, and are ideal cuts unless a note says otherwise. A plane's energy here is the mean of an ideal cut's two sides, so a single face of another plane can be lower. This method missed its lab check. The main method differed from 11 measured barriers of a metal's own adatom, on faces of Al, Cu, Ir, Rh and W, by 22% on average (9 too high), and gave no value for 1 more. Our limit for passing is 20%. Vacancies, formation energies and compounds' faces are unchecked."], "members": [{"member": "(001)", "note": "Its cell has 80 sites. In r²SCAN the Nb adatom on (001) rests at 0 K as Nb on Al's site and Al adatom, which is 1.50 eV lower, and its barrier counts from there. The search found other magnetic states, lower by up to 0.10 eV in r²SCAN. Their energies are used, but their structures weren't relaxed again. r²SCAN tends to overstate metals' magnetism. In r²SCAN the Al adatom on (001) forms for under 0.15 eV, so in equilibrium this face wouldn't stay as it was cut. In r²SCAN the Al vacancy on (001) forms for under 0.15 eV, so in equilibrium this face wouldn't stay as it was cut.", "r²SCAN": 3.2, "PBEsol": 3.45, "RPBE": 2.98}, {"member": "(101)"}, {"member": "(103)"}, {"member": "(110)", "note": "Its cell has 64 sites. In r²SCAN the Nb adatom on (110) rests at 0 K as Nb on Al's site and Al adatom, which is 0.44 eV lower, and its barrier counts from there. From the route's own lowest form its barrier is 0.48 eV in r²SCAN. Some of its structures, but not all, have moments on the slab's held underside, and their magnetism lowers them by up to 0.18 eV in r²SCAN. So that much of its energies' differences may not be the defect's own. The search found other magnetic states, lower by up to 0.18 eV in r²SCAN. Their energies are used, but their structures weren't relaxed again. r²SCAN tends to overstate metals' magnetism.", "r²SCAN": 3.14, "PBEsol": 3.23, "RPBE": 2.96}, {"member": "(112)", "note": "Its cell has 80 sites. In r²SCAN the Nb adatom on (112) rests at 0 K as Nb on Al's site and Al adatom, which is 0.82 eV lower, and its barrier counts from there. From the route's own lowest form its barrier is 0.54 eV in r²SCAN. The search found other magnetic states, lower by up to 0.24 eV in r²SCAN and 0.09 eV in RPBE. Their energies are used, but their structures weren't relaxed again. r²SCAN tends to overstate metals' magnetism.", "r²SCAN": 3.69, "PBEsol": 3.78, "RPBE": 3.4}]}]}